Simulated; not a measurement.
{"property": "capture of carriers at a defect's level", "host": "4H-SiC", "formula": "SiC", "space_group": "P6_3mc", "defect": "Y on a site of Si", "symbol": "Y_Si", "level": "(+1/0)", "lies_on": "the quasi-cubic site of Si", "series": ["Capture at the levels of Y_Si in 4H-SiC", "Capture at the (+1/0) level of Y_Si in 4H-SiC, alone and with a neighbouring defect", "Capture at the (+1/0) level of defects on a site of Si in 4H-SiC", "Capture at the (+1/0) level of Y on a group-IV site, in several hosts"], "method": "Every value is calculated by DFT, and not measured, in our plane-wave PAW DFT code. Each is under its method's name: the screened hybrid HSE06; DD-r²SCAN, which is r²SCAN with a share of 1/ε∞ = 0.151 of unscreened exact exchange; the middle-range hybrid HISS; or plain r²SCAN, whose gap is too narrow. The cell has 160 sites, on r²SCAN's lattice, with a shifted 2×2×2 k-mesh and smooth cutoffs centred on 390 eV (HSE06, DD-r²SCAN, HISS and r²SCAN). Each charge's start came from a search of many sites, shapes and spins in r²SCAN and HSE06. HSE06 relaxed those starts. To find two states that a downhill path joins, one charge's structure is then given the other charge and relaxed. Each method relaxed both states at those spins, and followed each along the line through the minima, with closed shells kept unpolarised. Lower electronic states were searched for at both minima's structures, and not at the other points. The points take a looser SCF tolerance than the default, which moved a test's energy by under 0.2 meV. Where the carrier leaves its orbital on the defect, the difference of the two curves is extended as a straight line. Levels have Kumagai and Oba's correction (Phys. Rev. B 89, 195205), and count from that method's own band edges. The ions beyond the cell are added, as a second vibration that a point charge displaces, to the relaxation energies, Huang–Rhys factors, light, barriers and cross-sections. Cross-sections follow Alkauskas, Yan and Van de Walle (Phys. Rev. B 90, 075202), on each method's anharmonic curves. All take HSE06's electron–phonon coupling with the bands within 26 meV of the edge, uncorrected for the cell's charge, and a point charge's Sommerfeld factor at HSE06's harmonic mean mass. That analysis is by our own code. There is no spin–orbit coupling, dispersion term, vibrational entropy or narrowing of the gap by vibrations.", "lab_check": {"result": "This kind missed most of the marks that were set before it was compared with measurements. Only its levels passed. The figures are HSE06's, mostly for Si, Ge and GaN, and no gate oxide or silicon nitride was checked.", "levels": "Passed in HSE06 and DD-r²SCAN, and missed in the other two. 55 of 57 were found, and missed by 0.13 eV on average (10% of the gap), and by up to 0.67. DD-r²SCAN's missed by 0.13, HISS's by 0.18 and r²SCAN's by 0.28. Differences within a host missed by 0.14 eV, which is 90% of their mean size, though those over 0.2 eV had the right sign in 93% of pairs. The only three in oxides (Ga₂O₃ and ZnO) were all about 0.4 eV too shallow (34 to 71% of their depth). HSE06's gaps of GaN and AlN are 8% too narrow, and the other hybrids' 5 to 16% too wide. Oxides' gaps may be further off.", "relaxation_energies": "Missed. 20 were too large by 0.17 eV on average (53% of the measured mean), as an offset and not a factor, and the other hybrids' were larger still. In GaN about 0.07 eV of that comes from how the measured ones are defined. Changes within a host were good to 28%, and those over 0.1 eV had the right sign in 96% of pairs. Ten phonon energies were 37% too low, largely as they leave out the ions beyond the cell.", "light": "Missed. All 16 energies were too low, by 0.45 eV on average (17%; DD-r²SCAN's missed by 12% and HISS's by 11%) and by up to 1.3 in ZnO, though changes over 0.2 eV within a host all had the right sign. Ten widths in GaN were within 11% on average, but their order was unreliable.", "cross_sections": "Missed badly. 30 of 44 got a value. The 16 that release under three times their relaxation energy were off by a median factor of 10, and by up to 10⁵. The other 14 were off by a median factor of about 6,000, and by up to 10¹⁰ or more, nearly all too low, as were all 7 at attractive centres.", "barriers": "Missed. The cross-sections' own had a value for only 11, which missed by 0.02 eV on average, or as much as their size. Of the 16 classical barriers on the curves, 8 were under 0.1 eV, and the rest were 0.12 to 2.3 eV. So a high barrier or a small cross-section here doesn't show that the real capture is slow."}, "known_error": "A random sample, of 69 levels of 25 defects, was repeated in HSE06 in a cell about twice as large, at one k-point. In gaps over 2 eV the levels moved by 0.3% of the gap on average, the relaxation energies by 1.5% of their mean and the barriers by 5% of theirs. In narrower gaps those were 1.3%, 7% and 27%, the last mostly in a few cases. Cross-sections typically moved under twofold, but at worst by over 10⁵ (in Ge). By the later, fuller set of those repeats, about one in nine distances between the minima, and one in seven Huang–Rhys factors, moved by 10% or more. Searching 26 crossings in all coordinates changed their barriers by about 20% of their mean, and lowered 5 by over 0.1 eV. In a small cell, VASP's HSE06 repeated 172 sums of the two relaxation energies to 0.3% of their mean in the wider gaps, and to 0.5% in the narrower. In one more it ended in another electronic state, and was 55% higher. A barrier that rests on an extended curve is rough. Searching 47 defects again, with three times the random moves, found a state that was over 0.1 eV lower at 5 of their 154 stable charges (3%), all in oxides.", "definitions": "Q is the mass-weighted distance along the straight line from the higher charge's minimum (x = 0) to the lower's (x = 1). A charge's relaxation energy is its energy at the other's structure above its own minimum. Its phonon energy is from the cell's curvature along Q about that minimum, and its Huang–Rhys factor counts the phonons in its relaxation. A barrier on the curves is the least classical energy at which the two states meet, with the carrier at its band's edge. Tunnelling or a crossing off the line can make a real activation energy far lower, and a repulsive centre's field adds to it. Marcus's is (released − λ)²/4λ, for the mean relaxation energy λ, where the two are within twofold. A capture is inverted if it releases more than the final charge's relaxation energy. Light's energies are vertical ones, between the level and that band's edge. They're given where they lie in the gap and both charges keep the carrier on the defect, and don't show that it glows. A width is at half height, for a Gaussian. It takes one vibration along the line for all those in the cell, and so is narrower than they would give wherever soft and stiff ones both take part. A cross-section is for direct capture by many phonons alone, into one final structure, and is the coefficient over √(3kT/m), with the density-of-states mass. It leaves out capture through excited or hydrogen-like states, other vibrations, Auger capture and light, so a real one can be far larger. The carrier is taken to be in its band, though many oxides trap holes by themselves. A host's atom between the sites, with an empty site beside it, has sometimes just swung aside by about 1 Å, with its bonds whole. A small v is a vacancy.", "notes_with_values_in_HSE06_unless_they_name_another_method": ["Some of these results are doubtful; see the notes after them."], "band_gap_eV": {"HSE06": 3.14, "DD-r²SCAN": 3.5, "HISS": 3.68, "r²SCAN": 2.61}, "level_above_valence_band_eV": {"HSE06": 0.24, "DD-r²SCAN": 0.41, "HISS": 0.49, "r²SCAN": -0.04}, "distance_between_the_minima_u½Å": {"HSE06": 1.59, "DD-r²SCAN": 1.58, "HISS": 1.57, "r²SCAN": 1.4}, "longest_move_of_an_atom_Å": {"HSE06": 0.16, "DD-r²SCAN": 0.15, "HISS": 0.15, "r²SCAN": 0.14}, "part_of_each_relaxation_energy_from_ions_beyond_the_cell_eV": 0.09, "states": [{"charge": 1, "net_spin_μB": 0, "structure_in_HSE06": "One Y lies on a 4-fold site of Si, with 5 C at 2.21 to 2.86 Å.", "relaxation_energy_eV": {"HSE06": 0.39, "HISS": 0.51, "r²SCAN": 0.22}, "phonon_energy_meV": {"HSE06": 34, "DD-r²SCAN": 35, "HISS": 38, "r²SCAN": 31}, "Huang_Rhys_factor": {"HSE06": 9.7, "DD-r²SCAN": 10.0, "HISS": 12.0, "r²SCAN": 5.0}}, {"charge": 0, "net_spin_μB": 1, "structure_in_HSE06": "One Y lies on a 4-fold site of Si, with 5 C at 2.21 to 2.92 Å.", "relaxation_energy_eV": {"HISS": 0.52, "r²SCAN": 0.27}, "phonon_energy_meV": {"HSE06": 34, "DD-r²SCAN": 36, "HISS": 39, "r²SCAN": 31}, "Huang_Rhys_factor": {"HSE06": 9.2, "DD-r²SCAN": 10.0, "HISS": 12.0, "r²SCAN": 6.4}}], "electron_capture": {"reaction": "Y_Si(+1) + e⁻ → Y_Si(0)", "centre": "attractive", "energy_released_eV": {"HSE06": 2.9, "DD-r²SCAN": 3.09, "HISS": 3.19, "r²SCAN": 2.65}, "barrier_rests_on_an_extended_curve_in": "HSE06, DD-r²SCAN, HISS and r²SCAN", "barrier_on_the_curves_eV": {"HSE06": "over 2.5", "DD-r²SCAN": "over 2.5", "HISS": "over 2.5", "r²SCAN": "over 2.5"}, "Marcus's_barrier_eV": {"HSE06": "over 2.5", "DD-r²SCAN": "over 2.5", "HISS": "over 2.5", "r²SCAN": "over 2.5"}, "emitted_light_eV": {"HSE06": 2.52, "DD-r²SCAN": 2.67, "HISS": 2.67, "r²SCAN": 2.38}, "its_width_at_0_K_eV": {"HISS": 0.38, "r²SCAN": 0.28}, "doubts_on_the_cross_section": "In HSE06 the capture releases over three times its relaxation energy, where one vibration gives far too little, and other routes usually take over. The coupling was taken at a minimum beyond the stretch over which the curves follow one orbital, so it may be another orbital's. An attractive centre often captures much faster through its hydrogen-like states.", "direct_multiphonon_cross_section_at_300_K_cm²": {"HSE06": "under 1e-24", "DD-r²SCAN": "under 1e-24", "HISS": "under 1e-24", "r²SCAN": "under 1e-24"}, "in_HSE06": {"coupling_eV_per_u½Å": 0.02, "coupling_taken_at": "Y_Si(0)", "Sommerfeld_factor_at_300_K": 9.5}}, "hole_capture": {"reaction": "Y_Si(0) + h⁺ → Y_Si(+1)", "centre": "neutral", "energy_released_eV": {"HSE06": 0.24, "DD-r²SCAN": 0.41, "HISS": 0.49, "r²SCAN": -0.04}, "barrier_rests_on_an_extended_curve_in": "HSE06", "barrier_on_the_curves_eV": {"HSE06": 0.02, "DD-r²SCAN": 0.0, "HISS": 0.0}, "Marcus's_barrier_eV": {"HSE06": 0.01, "DD-r²SCAN": 0.0, "HISS": 0.0, "r²SCAN": 0.08}, "absorbed_light_that_frees_the_carrier_eV": {"HSE06": 0.62, "DD-r²SCAN": 0.83, "HISS": 1.01, "r²SCAN": 0.22}, "doubts_on_the_cross_section": "The coupling was taken at a minimum beyond the stretch over which the curves follow one orbital, so it may be another orbital's.", "direct_multiphonon_cross_section_at_300_K_cm²": {"HSE06": 2.3e-15, "r²SCAN": 1.6e-15}, "in_HSE06": {"coupling_eV_per_u½Å": 0.094, "coupling_taken_at": "Y_Si(0)", "Sommerfeld_factor_at_300_K": 1.0, "coefficient_at_300_K_cm³_per_s": 2.1e-08, "cross_section_cm²": {"150 K": 2.5e-15, "450 K": 2.2e-15}, "its_activation_energy_near_300_K_eV": 0.0}}, "agreement_between_methods": {"the_level_lies": {"in the gap's lower half": "HSE06, DD-r²SCAN and HISS", "outside the gap": "r²SCAN"}, "the_lower_barrier_on_the_curves_is": {"the hole's": "HSE06, DD-r²SCAN, HISS and r²SCAN"}, "the_electron's_capture_is": {"inverted": "HSE06, DD-r²SCAN, HISS and r²SCAN"}, "the_hole's_capture_is": {"not inverted": "HSE06, DD-r²SCAN, HISS and r²SCAN"}, "range_of_λ_among_the_hybrids_as_percent_of_its_mean": 29}, "atoms_in_HSE06": {"orbital_that_takes_the_carrier": "By Löwdin's projections at x = 0.5 and one k-point, which can make like atoms differ, it has 49% on C3 (mostly p), 13% on Y1 (mostly d), 7% on C8 (mostly p) and 5% on C7 (mostly p), and 7% on the half of the atoms that is furthest from the defect.", "bonds_and_near_distances_that_change_most_Å_from_+1_to_0": ["C5–Y1 2.860 → 2.925", "Si1–C3 1.885 → 1.827", "C3–Si2 1.872 → 1.825", "Si3–C3 1.860 → 1.819", "C3–Y1 2.240 → 2.208", "Si3–C6 1.871 → 1.896"], "columns": "atom | place at x = 0, in Å from the defect's middle | move to x = 1, in Å | moments at x = 0 and 1, in μB | Bader charges likewise", "nearest_atoms": ["Y1 | 0.00 0.00 0.00 | -0.10 0.06 0.05 | 0.00 0.12 | 1.87 1.85", "C1 | -1.86 -1.07 -0.51 | -0.03 -0.03 -0.02 | 0.00 0.02 | -2.73 -2.76", "C2 | -0.11 2.17 -0.56 | 0.02 0.03 -0.02 | 0.45 0.46 | -2.32 -2.34", "C3 | 1.82 -1.18 -0.56 | -0.13 0.08 0.04 | -0.45 0.02 | -2.32 -2.76", "C4 | -0.10 -0.06 2.26 | 0.00 -0.01 0.04 | 0.00 0.00 | -2.77 -2.78", "C5 | -0.09 -0.05 -2.86 | -0.01 0.00 -0.02 | 0.00 0.02 | -2.79 -2.81", "Si1 | 1.52 -0.99 -2.42 | -0.01 0.01 0.08 | -0.04 0.00 | 2.85 2.86", "Si2 | 3.09 -0.05 0.22 | -0.05 -0.04 -0.04 | -0.03 0.00 | 2.86 2.87", "Si3 | 1.46 -2.82 0.22 | 0.02 0.07 -0.04 | -0.03 0.00 | 2.86 2.88", "C6 | 1.44 -2.73 2.09 | 0.01 0.00 -0.01 | 0.00 0.00 | -2.86 -2.86", "C7 | 4.58 -0.95 -0.44 | 0.01 0.01 0.01 | -0.05 0.00 | -2.81 -2.86", "C8 | 3.01 -3.64 -0.44 | 0.00 -0.01 0.01 | -0.05 0.01 | -2.80 -2.86"]}, "curves_in_HSE06": {"columns": "x | Q in u½Å | the cell's energy in eV above its own minimum, of Y_Si(+1) | of Y_Si(0). Brackets mark a point that the curve leaves out, as one charge's electrons are changing their state there or before it, and a dash one that wasn't obtained.", "points": ["-2.74 | -4.35 | 2.578 | (3.349)", "-1.99 | -3.16 | 1.391 | (2.002)", "-1.30 | -2.07 | 0.600 | (1.098)", "-0.64 | -1.02 | 0.145 | (0.553)", "0.00 | 0.00 | 0.000 | (0.290)", "0.25 | 0.40 | 0.021 | 0.181", "0.50 | 0.79 | 0.084 | 0.084", "0.75 | 1.19 | 0.184 | 0.022", "1.00 | 1.59 | (0.303) | 0.000", "1.64 | 2.61 | (0.475) | 0.148", "2.28 | 3.63 | (0.917) | 0.605", "2.94 | 4.68 | – | 1.401", "3.64 | 5.78 | – | 2.600"]}, "host_crystal": {"primitive_cell_Å": ["3.0779 0.0000 0.0000", "-1.5390 2.6655 0.0000", "0.0000 0.0000 10.0772"], "supercell_matrix": [[0, 4, 0], [2, -1, -1], [-5, -2, 0]], "nearest_image_Å": 12.3, "means_over_directions_in_r²SCAN": {"optical_permittivity": 6.64, "static_permittivity": 10.0, "mean_longitudinal_optical_phonon_meV": 121}, "masses_of_one_band_and_valley_in_HSE06": {"electron": {"density_of_states": 0.35, "harmonic_mean": 0.34}, "hole": {"density_of_states": 1.6, "harmonic_mean": 0.68}}}, "notes_on_the_results": {"notes_with_values_in_HSE06_unless_they_name_another_method": ["In the search for starts Y_Si(+1) had another spin within 0.1 eV, so its spin is undecided.", "In r²SCAN the search's lowest Y_Si(+1) had a net spin of 2 μB, but that method's values here are at HSE06's spin.", "Y_Si(+1) has opposed moments, and may be a broken-symmetry stand-in for its true spin state.", "In HSE06, DD-r²SCAN, HISS and r²SCAN Y_Si(0) changes its electronic state on the way to the conduction band, probably as its remaining hole hops to the carrier's atom. Its curve is extended from before that change.", "In HSE06 the carrier changes its orbital on the defect between the minima. The curves keep to one orbital, so barriers beyond that change are less sure.", "In DD-r²SCAN the curves leave out one or more points at or between the minima, from where the energy or slope breaks from their trend, so barriers beyond that are less sure.", "In r²SCAN the level lies outside the gap, so one of the two charges would give up its carrier to a band."]}, "run_times": ["HSE06 relaxation and search for lower electronic states in our DFT code, 3 runs (160 atoms): 23 to 37 s each on one H100.", "HSE06 in our DFT code: both charges' relaxations, the points of both curves, and the searches for lower electronic states (160 atoms): 211 s on one H100.", "HSE06 relaxation of the perfect supercell, and band edges in the primitive cell, in our DFT code (160 atoms): 12 s on one H200.", "HSE06 electron–phonon couplings with the band edges in our DFT code (160 atoms): 128 s on one H100.", "DD-r²SCAN in our DFT code: both charges' relaxations, the points of both curves, and the searches for lower electronic states (160 atoms): 248 s on one H100.", "DD-r²SCAN relaxation of the perfect supercell, and band edges in the primitive cell, in our DFT code (160 atoms): 15 s on one H100.", "HISS in our DFT code: both charges' relaxations, the points of both curves, and the searches for lower electronic states (160 atoms): 243 s on one H100.", "HISS relaxation of the perfect supercell, and band edges in the primitive cell, in our DFT code (160 atoms): 33 s on one H200.", "r²SCAN in our DFT code: both charges' relaxations, the points of both curves, and the searches for lower electronic states (160 atoms): 827 s on 32 vCPUs (AMD EPYC).", "r²SCAN relaxation of the perfect supercell, and band edges in the primitive cell, in our DFT code (160 atoms): 17 s on 32 vCPUs (AMD EPYC)."]}